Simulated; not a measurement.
{"formula": "AlSiO3(OH)", "space_group": "P2_1/c", "property": "electronic permittivity and Born charges", "method": {"name": "HSE06 perturbation theory, with the ions held, on the structure from r²SCAN", "program": "dft", "known_error": "In our tests of HSE06 on 19 crystals without moments, the electronic permittivity was typically 2% from the measured one, and at worst 35% too low, but no tested crystal was molecular or hydrogen-bonded."}, "notes": ["The indices and the reflectance, at normal incidence, hold well below the gap and above the vibrations, and the polarisability is by Clausius and Mossotti's relation. A single permittivity is a mean over directions, and the single index and the reflectance follow from the mean electronic permittivity. The principal indices are listed lowest first, and the birefringence is their spread.", "Tensors have x along a and y in the plane of a and b, and a Born tensor is that of the atom at its site's listed position, with a row for each direction of the field. An element's sites are numbered in the structure's order.", "The structure's stability wasn't tested in HSE06.", "The remaining notes are on the crystal's structure and ground state.", "The measured crystal that matches it was made under high pressure, and may be only metastable at normal pressure.", "The gap in r²SCAN is typically 20 to 30% too narrow, by our tests."], "values": {"electronic_permittivity": 3.01, "refractive_index": 1.74, "principal_refractive_indices": [1.723, 1.743, 1.743], "birefringence": 0.021, "reflectance_below_the_gap": 0.072, "electronic_polarisability_Å3_per_formula_unit": 5.17, "electronic_permittivity_tensor": [[2.98, 0, -0.03], [0, 3.04, 0], [-0.03, 0, 3.02]], "born_charges_e": [{"site": "Al", "mean": 3.03, "tensor": [[3.12, 0.06, 0.04], [0.08, 2.81, -0.06], [0.08, 0.01, 3.16]]}, {"site": "H", "mean": 0.76, "tensor": [[0.51, -0.29, -0.14], [-0.33, 1.28, 0.35], [-0.13, 0.27, 0.49]]}, {"site": "Si", "mean": 3.77, "tensor": [[3.77, 0.17, -0.11], [0.29, 3.67, 0.14], [-0.17, 0.04, 3.88]]}, {"site": "O1", "mean": -1.78, "tensor": [[-1.72, -0.15, 0.07], [-0.11, -2.05, 0.02], [0.02, 0.06, -1.56]]}, {"site": "O2", "mean": -1.95, "tensor": [[-1.89, 0.14, -0.09], [0.1, -1.96, -0.07], [-0.08, -0.17, -2.01]]}, {"site": "O3", "mean": -1.89, "tensor": [[-1.85, 0.43, 0.11], [0.42, -1.74, 0.12], [0.18, 0.13, -2.09]]}, {"site": "O4", "mean": -1.94, "tensor": [[-1.94, -0.64, 0.12], [-0.64, -2.02, -0.01], [0.11, 0.02, -1.86]]}]}, "measured": ["Measured on Al2Si2O6(OH)2 (pianlinite): refractive index 1.539 (at 589 nm, single value)."], "structure": {"cell": {"a": 7.002, "b": 4.373, "c": 9.185, "beta": 129.99}, "sites": [["Al", "4e", 0.1397, 0.029, 0.4353], ["H", "4e", 0.1373, 0.5359, 0.6878], ["Si", "4e", 0.4076, 0.0265, 0.8199], ["O", "4e", 0.1307, 0.7037, 0.7592], ["O", "4e", 0.1376, 0.1945, 0.6243], ["O", "4e", 0.3734, 0.1886, 0.9796], ["O", "4e", 0.3938, 0.7007, 0.1535]], "relaxed_in": "r²SCAN", "starting_structure": "a measured one from the Crystallography Open Database"}, "ground_state": {"method": "r²SCAN", "program": "dft", "energy_above_hull_meV_per_atom": 63, "magnetic_order": "none"}, "run_times": {"this_property": ["HSE06 single point (28 atoms, 12 k-points): 18 s on 16 vCPUs (Intel Xeon).", "HSE06 DFPT permittivity and Born charges with their ground state (28 atoms, 12 k-points, further k-points of its own for the field's response): 28 s on 16 vCPUs (AMD EPYC).", "Together these used 12 vCPU-minutes."]}}